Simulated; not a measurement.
{"formula": "Cu2Al", "space_group": "Cmcm", "property": "plasma frequency and Fermi velocity", "method": {"name": "r²SCAN", "program": "The DFT code and BoltzTraP2 26.3.1", "known_error": "In our tests on 28 metals, its plasma frequencies missed the measured ones by 13% in the median and were mostly too high, most of all in the magnets Fe and FeSn, at 1.7 and 2.6 times the measured."}, "notes": ["BoltzTraP2 interpolated the bands from 440 irreducible k-points. The sums over the Fermi surface are at 300 K, without spin–orbit coupling. The plasma frequency is Drude's, unscreened. All electrons are taken to have one mean free path λ, which isn't calculated. Correlations that make electrons heavier are left out."], "structure": {"cell": {"a": 7.974, "b": 4.365, "c": 4.246}, "sites": [["Cu", "8g", 0.1673, 0.1968, 0.25], ["Al", "4c", 0, 0.7058, 0.25]], "relaxed_in": "r²SCAN", "starting_structure": "a calculated one, made by putting other elements into a structure from the Materials Project or the Crystallography Open Database and relaxing it with the learned potential PET-OMat"}, "values": {"plasma_frequency_eV": 7.77, "rms_fermi_velocity_1e5_m_per_s": 10.4, "resistivity_times_mean_free_path_1e-16_ohm_m2": 8.75, "lowest_plasma_frequency_eV": 7.13, "highest_plasma_frequency_eV": 8.27, "resistivity_times_mean_free_path_along_best_axis_1e-16_ohm_m2": 7.98, "resistivity_times_mean_free_path_along_worst_axis_1e-16_ohm_m2": 10.3}, "ground_state": {"method": "r²SCAN", "program": "dft", "energy_above_hull_meV_per_atom": 8, "magnetic_order": "none"}, "notes_on_the_results": {"notes": ["The plasma frequency is 8.27 eV along c, 7.86 along b and 7.13 along a, with a root mean square of 7.77. On their own k-mesh, these sums have 0.26 states per eV and atom at the Fermi level.", "The resistivity times λ is 7.98 × 10⁻¹⁶ Ω m² along c, 8.33 along b and 10.3 along a, with a harmonic mean of 8.75."]}, "run_times": {"this_property": ["r²SCAN single point with band energies, 2 runs (6 atoms, 640 k-points): 13 s (bands at 170 k-points) and 19 s (bands at 320 k-points) on 4 vCPUs (AMD EPYC).", "r²SCAN single point with band energies (6 atoms, 640 k-points, bands at 440 k-points): 8 s on 16 vCPUs (AMD EPYC).", "BoltzTraP2, band interpolation and Boltzmann transport, 2 runs (6 atoms, 4 bands): 10 s (170 irreducible k-points) and 13 s (440 irreducible k-points) on 4 vCPUs (AMD EPYC).", "Together these used 5.8 vCPU-minutes."]}}